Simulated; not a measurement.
{"formula": "CdGa4Sb4S", "space_group": "R3m", "property": "phonon spectrum", "method": {"name": "harmonic phonons by finite displacements in r²SCAN+rVV10", "program": "The DFT code for the forces and phonopy 4.13 for the dynamical matrices, with our own scripts for the force constants, their interpolation and the sums", "known_error": "In our tests of r²SCAN on insulators without moments, the highest optical frequency at Γ, without any longitudinal shift, was typically 1.3% from the measured one (91 crystals) and the entropy at 298 K 1.2% (62), with nine in ten within about 6 and 4%, but one soft polar mode was 30% too low. Those tests had phonopy's usual interpolation, and not this one, which hasn't been tested against measurement. It's least sure for the softest sound waves, which it can make too stiff or too soft, and so for the displacements, above all in layers, chains or molecules."}, "notes": ["The force constants are from frozen waves at 4 distinct wavevectors, on a superlattice that is at least 8 Å across. One 10.5 Å across wasn't run, since it might have passed our limits on one calculation's memory, time or number of runs.", "The LO–TO splitting is from Born charges and ε∞ found by perturbation theory with r²SCAN.", "The optical frequencies at Γ are without the shift of the longitudinal modes.", "On a superlattice under 10 Å across the displacements may be off by 5% or more, since it has few of the long waves on which they rest.", "The sums over the modes are given whether or not the crystal survives to each temperature, and leave out anharmonicity and thermal expansion.", "An instability between the calculated wavevectors could be missed, as could a weak one to a uniform strain.", "The Debye temperature is that of a Debye spectrum with the same mean frequency, and can lie far from the usual one, which rests on the sound waves.", "Wavevectors q are in the reciprocal axes of the conventional cell.", "The values leave out spin–orbit coupling.", "The remaining notes are on the crystal's structure and ground state.", "The ground state's two gaps alone don't show whether spin–orbit coupling has inverted the bands.", "With spin–orbit coupling a gap in r²SCAN+rVV10 is usually too narrow, unless the bands are inverted, so it needn't be nearer the real one than the gap without."], "caution": "The crystal's structure or ground state is in some doubt; see the notes after the results.", "structure": {"cell": {"a": 4.289, "c": 52.38}, "sites": [["Cd", "3a", 0, 0, 0], ["Ga", "3a", 0, 0, 0.1961], ["Ga", "3a", 0, 0, 0.3946], ["Ga", "3a", 0, 0, 0.5969], ["Ga", "3a", 0, 0, 0.7952], ["Sb", "3a", 0, 0, 0.1455], ["Sb", "3a", 0, 0, 0.5463], ["Sb", "3a", 0, 0, 0.7446], ["Sb", "3a", 0, 0, 0.9471], ["S", "3a", 0, 0, 0.3504]], "relaxed_in": "r²SCAN+rVV10", "starting_structure": "a calculated one, made by putting other elements into a structure from the Materials Project or the Crystallography Open Database and relaxing it with the learned potential PET-OMat"}, "values": {"has_imaginary_modes": false, "highest_frequency_cm-1": 350, "optical_frequencies_at_gamma_cm-1": [30, 30, 36, 36, 43, 43, 45, 45, 79, 88, 139, 162, 178, 201, 201, 210, 223, 223, 224, 224, 224, 226, 228, 228, 232, 232, 333], "highest_longitudinal_frequency_at_gamma_cm-1": 350, "frequencies_at_zone_boundary_cm-1": {"q = (0, 0, 3/2)": [18, 18, 21, 21, 38, 38, 41, 43, 43, 45, 45, 45, 112, 127, 171, 175, 201, 201, 211, 223, 223, 224, 224, 224, 227, 227, 232, 232, 232, 350], "q = (1/2, 0, 1/2)": [43, 45, 50, 54, 56, 56, 61, 66, 73, 78, 124, 139, 149, 154, 164, 180, 202, 204, 208, 211, 211, 215, 216, 216, 218, 219, 221, 227, 249, 318], "q = (0, 1/2, 1)": [47, 47, 53, 53, 56, 57, 58, 60, 74, 79, 126, 142, 146, 151, 167, 180, 204, 204, 204, 211, 213, 214, 215, 217, 218, 219, 220, 227, 249, 319]}, "dispersion_cm-1": {"(ζ, 0, 0)": {"ζ = 0": [0, 0, 0, 30, 31, 36, 36, 43, 43, 45, 45, 79, 88, 139, 162, 178, 201, 205, 210, 223, 223, 224, 225, 225, 226, 228, 228, 232, 242, 333], "ζ = 3/4*": [34, 40, 41, 47, 49, 52, 52, 57, 77, 83, 87, 102, 118, 133, 163, 168, 202, 209, 212, 219, 219, 220, 221, 222, 223, 224, 227, 228, 241, 318], "ζ = 3/2": [47, 47, 53, 53, 56, 57, 58, 60, 74, 79, 126, 142, 146, 151, 167, 180, 204, 204, 204, 211, 213, 214, 215, 217, 218, 219, 220, 227, 249, 319]}, "(ζ, ζ, 0)": {"ζ = 0": [0, 0, 0, 30, 31, 36, 36, 43, 43, 45, 45, 79, 88, 139, 162, 178, 201, 205, 210, 223, 223, 224, 225, 225, 226, 228, 228, 232, 242, 333], "ζ = 1/3*": [52, 55, 58, 60, 61, 82, 90, 92, 92, 95, 123, 143, 145, 146, 155, 177, 194, 195, 196, 200, 213, 215, 215, 220, 221, 222, 223, 235, 238, 319], "ζ = 1/2": [47, 47, 53, 53, 56, 57, 58, 60, 74, 79, 126, 142, 146, 151, 167, 180, 204, 204, 204, 211, 213, 214, 215, 217, 218, 219, 220, 227, 249, 319]}, "(0, 0, ζ)": {"ζ = 0": [0, 0, 0, 30, 30, 36, 36, 43, 43, 45, 45, 79, 88, 140, 162, 180, 201, 201, 211, 223, 223, 224, 224, 224, 228, 228, 232, 232, 232, 350], "ζ = 3/4*": [10, 10, 22, 27, 27, 37, 37, 43, 43, 45, 45, 64, 102, 134, 166, 179, 201, 201, 211, 223, 223, 224, 225, 225, 228, 228, 232, 232, 232, 350], "ζ = 3/2": [18, 18, 21, 21, 38, 38, 41, 43, 43, 45, 45, 45, 112, 127, 171, 175, 201, 201, 211, 223, 223, 224, 224, 224, 227, 227, 232, 232, 232, 350]}}, "density_of_states": {"bin_width_cm-1": 20, "percent_of_modes": [0, 3, 17, 10, 5, 3, 5, 4, 6, 3, 22, 16, 3, 0, 0, 3, 1, 0]}, "mean_frequency_cm-1": 152, "mean_frequency_by_element_cm-1": {"Cd": 92, "Ga": 169, "Sb": 131, "S": 232}, "debye_temperature_of_the_mean_frequency_K": 292, "widest_gap_cm-1": 68, "branch_groups": [{"branches": 16, "range_cm-1": [0, 180], "kinetic_energy_percent": {"Sb": 52, "Ga": 28, "Cd": 18}}, {"branches": 13, "range_cm-1": [194, 249], "kinetic_energy_percent": {"Ga": 56, "Sb": 28, "S": 14}}, {"branches": 1, "range_cm-1": [317, 350], "kinetic_energy_percent": {"S": 76, "Ga": 24}}], "zero_point_energy_meV_per_atom": 28.4, "vibrational_free_energy_meV_per_atom": {"50 K": 27, "100 K": 22, "200 K": -1, "298 K": -35, "600 K": -182, "1000 K": -437}, "vibrational_entropy_J_per_K_mol_atoms": {"50 K": 6.0, "100 K": 14.8, "200 K": 28.5, "298 K": 37.7, "600 K": 54.6, "1000 K": 67.3}, "isochoric_heat_capacity_J_per_K_mol_atoms": {"50 K": 9.0, "100 K": 16.6, "200 K": 22.1, "298 K": 23.6, "600 K": 24.6, "1000 K": 24.8}, "isochoric_specific_heat_at_298_K_J_per_g_K": 0.259, "mean_on_site_force_constant_N_per_m": {"Cd": 73, "Ga": 139, "Sb": 158, "S": 111}, "rms_displacement_along_one_axis_at_298_K_Å": {"Cd": 0.129, "Ga": 0.112, "Sb": 0.105, "S": 0.11}, "rms_displacement_along_one_axis_at_0_K_Å": {"Cd": 0.046, "Ga": 0.045, "Sb": 0.039, "S": 0.054}, "rms_displacement_by_axis_at_298_K_Å": {"Cd": {"c": 0.116, "perpendicular to c": 0.135}, "Ga": {"c": 0.112, "perpendicular to c": 0.112}, "Sb": {"c": 0.103, "perpendicular to c": 0.106}, "S": {"c": 0.104, "perpendicular to c": 0.113}}}, "ground_state": {"method": "r²SCAN+rVV10", "program": "dft", "energy_above_hull_meV_per_atom": 8, "magnetic_order": "none"}, "notes_on_the_results": {"notes": ["For the interpolation, each force constant, apart from the dipoles' part, which is summed by Ewald's method, is shared among its pair's periodic images, with weights that fall as the seventh power of their distance, and the shares are then adjusted to meet Born and Huang's conditions of rotational invariance and zero stress. That leaves the modes at the superlattice's own wavevectors as they were calculated.", "The zone's boundary is listed only where a wave doubles the cell. The softest mode there has 60% of its kinetic energy on Sb and 35% on Ga, and moves the atoms mostly perpendicular to c.", "The dispersion's lines are in the reciprocal axes of the conventional cell, and run from Γ up to the wave that doubles the primitive cell. A point with * is interpolated, which is least sure for the lowest branches, and can make a real mode imaginary, or an imaginary one real. At ζ = 0 the longitudinal modes have their shift for that direction. On a superlattice under 10 Å across, a low mode with * can be off by half or more, as one was in our test of HfVGe.", "The remaining notes are on the crystal's structure and ground state.", "In r²SCAN+rVV10, a gap as narrow as this crystal's is often half the real one, or less."]}, "run_times": {"this_property": ["r²SCAN+rVV10 single point (10 atoms, 200 k-points): 32 s on 4 vCPUs (AMD EPYC).", "r²SCAN+rVV10 single point, 70 runs: from 14 s (10 atoms, 200 k-points) to 83 s (20 atoms, 100 k-points) on 16 vCPUs (AMD EPYC), summing to 45 min.", "r²SCAN DFPT permittivity and Born charges with their ground state (10 atoms, 169 k-points, 800-point k-mesh for the density and further k-points of its own for the field's response): 6.0 min on 16 vCPUs (AMD EPYC).", "phonopy, phonon spectrum and thermal properties from given force constants (10 atoms): 2 s on 4 vCPUs (Intel Xeon).", "phonopy, phonon spectrum and thermal properties from given force constants (10 atoms): 15 s on 1 vCPU (Intel Xeon).", "phonopy, phonon density of states from given force constants (10 atoms): 5 s on 1 vCPU (Intel Xeon).", "phonopy, phonon dispersion from given force constants (10 atoms): 1 s on 1 vCPU (Intel Xeon).", "Together these used 14 vCPU-hours."]}}